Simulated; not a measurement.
{"formula": "Cs3PaCl7", "space_group": "Cm", "property": "magnetic ground state among collinear orders", "method": {"name": "r²SCAN+rVV10", "program": "dft", "known_error": "On compounds of Ce, Yb and the actinides in our tests, it told rightly whether a magnet has a net moment or is an antiferromagnet in 29 of 41, and gave moments to 30 of 43 that have no magnetic order. Its competing phases and elements may have used any of our builds. Put on one zero, their energies agreed within 0.13 meV per atom in nine of ten, but about one magnetic run in fifty ended in another state."}, "notes": ["The moments are spins alone, and a site's is that within a sphere whose radius is about 0.4 of its atom's shortest bond.", "The values with spin–orbit coupling rest on a further run, with no atom moved and the spins started along c. All the others leave it out.", "Few compounds of Pa have been made, so a missing competing phase is likelier than usual.", "A partly filled 5f shell has several states in r²SCAN, and a calculation can end in one that is up to 0.1 eV per atom above the lowest, with another gap and another ranking of the magnetic orders.", "The moments on protactinium are the spins alone, without the orbital moment, which opposes the spin and is usually as large or larger. The real moments on protactinium, and their order, may be quite different, or they may vanish.", "r²SCAN puts the filled 5f levels of protactinium too high and the empty ones too low, so the real gap may be much wider than r²SCAN's, as it was by 1.5 to 2 eV in our tests of three dioxides.", "With spin–orbit coupling a gap in r²SCAN+rVV10 is usually too narrow, so it needn't be nearer the real one than the gap without."], "caution": "Some of these results are doubtful; see the notes after them.", "structure": {"cell": {"a": 11.528, "b": 10.3, "c": 8.771, "beta": 128.23}, "sites": [["Cs", "2a", 0, 0, 0], ["Cs", "4b", 0.0182, 0.2769, 0.5967], ["Pa", "2a", 0.5595, 0, 0.1457], ["Cl", "2a", 0.371, 0, 0.2282], ["Cl", "2a", 0.7139, 0, 1.0114], ["Cl", "2a", 0.841, 0, 0.5183], ["Cl", "4b", 0.1255, 0.2549, 0.3048], ["Cl", "4b", 0.3761, 0.1639, 0.8439]], "relaxed_in": "r²SCAN+rVV10", "starting_structure": "a calculated one from the Alexandria database"}, "values": {"magnetic_order": "ferromagnetic", "kind_of_order_is_decided_in_this_method": false, "net_moment_μB_per_formula_unit": 1.0, "magnetisation_T": 0.028, "site_moments_μB": {"Pa": 0.92}, "with_spin_orbit": {"sizes_of_spin_moments_μB": {"Pa": 0.85}, "net_spin_moment_μB_per_formula_unit": 0.93}, "without_it_on_the_same_k_points": {"sizes_of_spin_moments_μB": {"Pa": 0.92}, "net_spin_moment_μB_per_formula_unit": 1.0}}, "ground_state": {"method": "r²SCAN+rVV10", "program": "dft", "energy_above_hull_meV_per_atom": 71}, "notes_on_the_results": {"notes": ["The magnetic order is undecided, since the lowest states are too close to rank with confidence. One of them has opposed spins and no net moment, and the values are for another. The spins lie 7.7 Å or more apart and hardly couple, so they would be paramagnetic at all but the lowest temperatures.", "This is the lowest state found from six collinear starts. With the full k-points, and relaxed only where that promised a gain, the best other state, in which the share of Pa–Pa pairs that are opposed is half at 7.73 Å and half at 8.61 Å, lies within 0.1 meV per Pa of it."]}}